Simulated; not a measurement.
{"series": "Knocking atoms off bare GaAs(110), then modified (added Cl: 4 in the cell, or 3.0 per nm²), along the normal", "what_changes": "the kicked atoms", "about": "These values are gathered from the members' own records, and the series may have further members that aren't given here. A pair of members is compared in the methods that have both. The methods disagree on it if two put it in opposite orders, each by more than any stated margin, and it's otherwise too close to tell if one is within that margin. Signs are counted likewise. A percentage is null where the mean size is within the margin. Agreement between methods doesn't show that they're right.", "quantities": [{"quantity": "the least kick that takes it off, in eV", "methods_and_checks": ["Molecular dynamics in r²SCAN in VASP, on few k-points, with each threshold found to within 3%. Where surfaces are compared, each has one site, chosen for its few bonds to the host, and beside a foreign atom if any is. It needn't be the easiest site. A group's atoms all get the same velocity, and the threshold for a recoil of just one of them could be quite different. A sample was searched again in other functionals. Three thresholds in r²SCAN were checked against electron-beam damage. A threshold's largest part is the energy to free an atom, which was checked by 24 elements' cohesive energies, without zero-point or spin–orbit terms. In r²SCAN those are a mean of 0.36 eV (6%) off, and the differences between elements 0.51 eV (25%), of which 94% have the right sign. The three thresholds meet the marks that were set beforehand, and those differences miss theirs, of 20%. Neither check has a surface of this sort, so it's unchecked."], "members": [{"member": "As from atom 54, with 3 bonds to As and Ga", "r²SCAN": 6.17}, {"member": "GaCl from atom 48, with 4 bonds to As and Ga", "r²SCAN": 5.77}]}, {"quantity": "the frozen removal energy, in eV", "methods_and_checks": ["In VASP, on few k-points. The energy to take the kicked atoms far away with every atom frozen, theirs and the slab's, as single points on the r²SCAN structure. The slab and the free atoms are each neutral, and each the lowest that a few starting spins led to. The other methods start from r²SCAN's electronic states, and only rVV10 has long-range dispersion. Nothing relaxes, so it's more than a desorption energy. It can't be measured."], "members": [{"member": "As from atom 54, with 3 bonds to As and Ga", "r²SCAN": 5.1, "r²SCAN+rVV10": 5.27, "PBEsol": 5.39, "RPBE": 4.48, "HSE06": 5.11}, {"member": "GaCl from atom 48, with 4 bonds to As and Ga", "r²SCAN": 4.88, "r²SCAN+rVV10": 5.24, "PBEsol": 4.92, "RPBE": 3.53, "HSE06": 4.72}], "agreement": {"margin": 0.1, "all methods": {"on_each_member's_sign": {"agree": 2, "disagree": 0}, "on_each_pair's_order": {"agree": 0, "disagree": 0, "too_close_to_tell": 1}}, "r²SCAN+rVV10 against r²SCAN": {"on_each_member's_sign": {"agree": 2, "disagree": 0}, "on_each_pair's_order": {"agree": 0, "disagree": 0, "too_close_to_tell": 1}, "mean_difference": 0.265, "mean_absolute_difference_as_percent_of_the_mean_size": 5.3, "mean_absolute_difference_in_changes_between_members_as_percent_of_their_mean_size": 86.4}, "PBEsol against r²SCAN": {"on_each_member's_sign": {"agree": 2, "disagree": 0}, "on_each_pair's_order": {"agree": 1, "disagree": 0}, "mean_difference": 0.165, "mean_absolute_difference_as_percent_of_the_mean_size": 3.3, "mean_absolute_difference_in_changes_between_members_as_percent_of_their_mean_size": 113.6}, "RPBE against r²SCAN": {"on_each_member's_sign": {"agree": 2, "disagree": 0}, "on_each_pair's_order": {"agree": 1, "disagree": 0}, "mean_difference": -0.985, "mean_absolute_difference_as_percent_of_the_mean_size": 19.7, "mean_absolute_difference_in_changes_between_members_as_percent_of_their_mean_size": 331.8}, "HSE06 against r²SCAN": {"on_each_member's_sign": {"agree": 2, "disagree": 0}, "on_each_pair's_order": {"agree": 1, "disagree": 0}, "mean_difference": -0.075, "mean_absolute_difference_as_percent_of_the_mean_size": 1.7, "mean_absolute_difference_in_changes_between_members_as_percent_of_their_mean_size": 77.3}}}]}